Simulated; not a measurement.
{"formula": "K3CeAc2Se6", "space_group": "C2/m", "property": "electric field gradients and quadrupole couplings", "method": {"name": "r²SCAN+rVV10", "program": "dft", "known_error": "In our tests on 74 crystals, none a known magnet or with a U, 83 quadrupole couplings lay typically 10% from the measured ones, but small ones can be far off, and in four salts with nearly degenerate d orbitals Fe's Mössbauer splittings were mostly 1.6 to 3 times too large."}, "notes": ["The gradients are for atoms at rest. Vzz is the tensor's principal value of largest size. A coupling is the size of eQVzz/h, for the isotope's tabulated quadrupole moment Q (Stone, IAEA, INDC(NDS)-0833, 2021). A site's number counts its element's sites in the structure's order.", "Spin–orbit coupling is left out, which can move the gradients at and beside Ce. In our tests it moved some heavy elements' by next to nothing, and Bi's in Bi₂Se₃ by over half.", "We haven't compared a gradient at Ac with measurement, so the known error doesn't cover it.", "The gradients are those of the magnetic state, whose order, uneven filling of the orbitals or slight distortion can give a site a gradient or an asymmetry that the structure's symmetry forbids. Where it makes a site's atoms differ, the largest is given. An NQR line leaves out the hyperfine field of that order, which would split it.", "The remaining notes are on the crystal's structure and ground state.", "r²SCAN leaves the 4f electron of trivalent Ce at the Fermi level, which can make an insulator a metal. A partly filled 4f shell has several states in r²SCAN, and a calculation can end in one that is up to 0.1 eV per atom above the lowest.", "r²SCAN+rVV10 can choose the wrong magnetic order, or give one to a crystal that really has none."], "caution": "The crystal's structure or ground state is in some doubt; see the notes after the results.", "structure": {"cell": {"a": 7.779, "b": 13.476, "c": 7.991, "beta": 108.99}, "sites": [["K", "2a", 0, 0, 0], ["K", "4g", 0, 0.3326, 0], ["Ce", "2d", 0, 0.5, 0.5], ["Ac", "4h", 0, 0.1666, 0.5], ["Se", "4i", 0.2498, 0, 0.7189], ["Se", "8j", 0.2352, 0.3381, 0.7197]], "relaxed_in": "r²SCAN+rVV10", "starting_structure": "a calculated one from the Alexandria database"}, "values": {"sites": {"K1": {"Vzz_1e21_V_per_m2": -0.88, "asymmetry": 0.45, "Vzz_axis": "at 42° to its shortest bond (to Se)", "isotope": "39K", "quadrupole_coupling_size_MHz": 1.29, "highest_NQR_line_MHz": 0.665}, "K2": {"Vzz_1e21_V_per_m2": -0.74, "asymmetry": 0.01, "Vzz_axis": "at 38° to its shortest bond (to Se)", "isotope": "39K", "quadrupole_coupling_size_MHz": 1.08, "highest_NQR_line_MHz": 0.539}, "Ce": {"Vzz_1e21_V_per_m2": null}, "Ac": {"Vzz_1e21_V_per_m2": 10.7, "asymmetry": 0.02}, "Se1": {"Vzz_1e21_V_per_m2": 1.21, "asymmetry": 0.05}, "Se2": {"Vzz_1e21_V_per_m2": 1.25, "asymmetry": 0.09}}}, "ground_state": {"method": "r²SCAN+rVV10", "program": "dft", "energy_above_hull_meV_per_atom": 3, "magnetic_order": "ferromagnetic", "kind_of_order_is_decided_in_this_method": false}, "notes_on_the_results": {"notes": ["In 10²¹ V/m², Vzz comes out as +2.44 (asymmetry 0.13) at Ce. That isn't given as a value, since the f shell may be partly filled, and this calculation can't be relied on for which of its orbitals are filled.", "The remaining notes are on the crystal's structure and ground state.", "The magnetic order is undecided, since the lowest states are too close to rank with confidence. The spins lie 7.8 Å or more apart and hardly couple, so they would be paramagnetic at all but the lowest temperatures.", "Beside the open 4f shell of trivalent Ce, the gap in r²SCAN+rVV10 usually opens at the 4f levels, and one of this size was typically a third of HSE06's in our tests."]}, "run_times": {"this_property": ["r²SCAN+rVV10 single point with electric field gradients (12 atoms, 108 k-points, spin-polarised): 55 s on 16 vCPUs (Intel Xeon)."]}}